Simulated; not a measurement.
{"formula": "CuNbO3F", "space_group": "P-1", "property": "core-level shift in X-ray photoemission", "of": {"line": "F 1s", "reference": "LiF, in space group 225"}, "method": {"name": "r²SCAN without spin–orbit coupling, with a core electron taken out of one atom in a supercell of 72 atoms, and the valence electrons relaxed (ΔSCF). Our own script subtracts the reference crystal's result", "program": "VASP 6.6.1, with our DFT code and pydefect 0.10.1 for a charged supercell's images", "known_error": "We have set no line of F against a measurement. Counted from the valence band's top, O's line in four ionic oxides came out 1.1 to 1.4 eV too high in our tests, and any such error in the reference's line makes this shift too low, unless this crystal shares it."}, "notes": ["The hole leaves the supercell charged. The screening part includes a correction of +0.45 eV for its periodic images, with the electrons' permittivity of 4.0 to 5.2 that our DFT code gives in PBEsol+U.", "Counted from the valence band's top, as the known error's measurements of such crystals are too, a shift tells as much of that top as of the atom's charge. Counted from the Fermi level, as most spectra are, the line would lie higher by up to that top's real distance from the conduction band. The top is r²SCAN's, whose error differs between kinds of state, so a small shift between two crystals with unlike tops may be the functional's.", "The reference is counted from its valence band's top, so the shift is higher than it would be from its Fermi level, by up to its gap. The reference's hole is corrected for its periodic images, and that is subtracted with it.", "A positive shift is a higher binding energy than the reference's. The initial-state part is from the level's depth in the ground state, and the screening part is positive where the hole is screened less well than in the reference. Satellites, vibrations and surfaces are left out.", "The level's depth is from the crystal's own cell, and the screening part from two runs of the supercell with the same settings, with the hole and without. There the hole's atom is a species of its own, and the others may have softer PAW files.", "The reference was calculated at its measured structure.", "The remaining notes are on the crystal's structure and ground state.", "r²SCAN can choose the wrong magnetic order, or give one to a crystal that really has none."], "caution": "The crystal's structure or ground state is in some doubt; see the notes after the results.", "values": {"binding_energy_shift_eV": 1.09, "initial_state_part_eV": 2.96, "screening_part_eV": -1.87, "counted_from": "the valence band's top", "reference_counted_from": "the valence band's top"}, "structure": {"cell": {"a": 3.779, "b": 6.62, "c": 6.593, "alpha": 66.76, "beta": 86.75, "gamma": 81.34}, "sites": [["Cu", "2i", 0.2136, 0.3552, 0.1914], ["Nb", "2i", 0.2352, 0.1641, 0.7798], ["O", "2i", 0.1759, 0.3955, 0.8878], ["O", "2i", 0.2217, 0.3079, 0.4892], ["O", "2i", 0.2516, 0.9179, 0.1458], ["F", "2i", 0.3331, 0.85, 0.7588]], "relaxed_in": "r²SCAN", "starting_structure": "a measured one from the Crystallography Open Database"}, "ground_state": {"method": "r²SCAN", "program": "our DFT code", "energy_above_hull_meV_per_atom": 27, "magnetic_order": "antiferromagnetic"}, "notes_on_the_results": {"notes": ["Only the shift is given, since we have no measured line of the reference to set a scale.", "The spins were started in the crystal's antiferromagnetic order. The reference, LiF, is calculated with no moments allowed, so any shift includes what the moments themselves do. With the hole, the moments of other atoms changed markedly, which they may have no time to do in photoemission, so the energy may be too low.", "The remaining notes are on the crystal's structure and ground state.", "Without a U, the gap in r²SCAN of a compound with moments on an open d shell can be several times too narrow."]}, "run_times": {"this_property": ["Our DFT code, PBEsol+U DFPT permittivity and Born charges with their ground state (24 atoms, 64 k-points, further k-points of its own for the field's response, spin-polarised): 87 s on 16 vCPUs (AMD EPYC).", "pydefect, image-charge correction, 2 runs: 2 to 3 s each on 4 vCPUs (AMD EPYC).", "Our DFT code, r²SCAN DFPT permittivity and Born charges with their ground state (2 atoms, 8×8×8 k-mesh, further k-points of its own for the field's response): 19 s on 4 vCPUs (Intel Xeon).", "Its runs, timed or not, include those on its reference."]}}